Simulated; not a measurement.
{"formula": "Sr2BiAlSe5", "space_group": "Cmc2_1", "property": "orbital make-up of the electronic states", "method": {"name": "r²SCAN+rVV10, with Löwdin's projections of the states", "program": "our DFT code", "known_error": "In our tests on 61 crystals, our DFT code and VASP agreed within 0.05 eV on a centre and 1 point on a share nine times in ten, but another choice of orbitals often changes a share by 10 to 60% of itself, and typically moves a centre by 0.1 eV, or by 0.3 for an early metal's d and 0.7 for a metal's p."}, "notes": ["Our DFT code projects the states on free atoms' orbitals, made orthogonal by Löwdin's method, and our own script averages over energy, so counts and shares are approximate.", "A shell's centre is the mean energy of the middle 80% of its filled states, over all its element's atoms, and its marks are the means around their 10% and 90% points. Its count includes its share of the bonds, so a formally empty shell has one too.", "Energies are from the valence-band top, and states are counted down to −17 eV. A shell may have gaps between its marks, so its centre is a mean and needn't be a level. Weight in a distant band can pull a mark far out, and the centre too.", "The shares of the highest filled and the lowest empty state are means over any states that are degenerate with them. Those within 0.3 eV can differ, since a flatter band nearby can outweigh that state.", "The rest of the states lies in shells that aren't named, such as most elements' outer s, or in no orbital, as between the atoms. At the lowest empty state it is so large that the named shells are a poor description. Most metals' empty p shells aren't projected on, so their neighbours' counts and shares take in part of that weight.", "The empty d shell of Sr is projected on for the shares, and not for the counts.", "The d shell of Sr is wide enough to take in part of the neighbours' states, so its weight in the filled states can be too high.", "These states are calculated without spin–orbit coupling, which would split Bi 6p and Se 4p.", "The remaining notes are on the crystal's structure and ground state.", "Without spin–orbit coupling, the gap in r²SCAN+rVV10 of a compound of Pb, Bi or Po can be far wider than the real one, as it is in PbTe and Bi₂Te₃.", "With spin–orbit coupling a gap in r²SCAN+rVV10 is usually too narrow, so it needn't be nearer the real one than the gap without."], "values": {"filled_shells": {"Bi 6s": {"electrons_per_atom": 2.0, "centre_eV": -9.96, "lower_mark_eV": -13.3, "upper_mark_eV": -2.9}, "Bi 6p": {"electrons_per_atom": 2.3, "centre_eV": null, "lower_mark_eV": null, "upper_mark_eV": -1.8}, "Al 3p": {"electrons_per_atom": 1.7, "centre_eV": null, "lower_mark_eV": null, "upper_mark_eV": -1.8}, "Se 4p": {"electrons_per_atom": 4.9, "centre_eV": -1.98, "lower_mark_eV": -4.1, "upper_mark_eV": -0.7}}, "shares_within_0.3_eV_of_the_valence_band_top_percent": {"Se 4p": 81, "Bi 6s": 9, "Sr 4d": 4, "Bi 6p": 2, "Al 3p": 1, "the rest": 3}, "shares_within_0.3_eV_of_the_conduction_band_bottom_percent": {"Bi 6p": 38, "Se 4p": 17, "Al 3p": 11, "Sr 4d": 7, "the rest": 27}, "shares_of_the_highest_filled_state_percent": {"Se 4p": 80, "Bi 6s": 12, "Sr 4d": 3, "Al 3p": 2, "Bi 6p": 2, "the rest": 2}, "shares_of_the_lowest_empty_state_percent": {"Bi 6p": 19, "Al 3p": 19, "Se 4p": 12, "Sr 4d": 6, "the rest": 44}}, "structure": {"cell": {"a": 4.112, "b": 18.415, "c": 12.969}, "sites": [["Sr", "4a", 0, 0.1129, 0], ["Sr", "4a", 0, 0.1247, 0.3527], ["Bi", "4a", 0, 0.2046, 0.6494], ["Al", "4a", 0, 0.4468, 0.2618], ["Se", "4a", 0, 0.0301, 0.6619], ["Se", "4a", 0, 0.2869, 0.996], ["Se", "4a", 0, 0.3215, 0.3155], ["Se", "4a", 0, 0.3527, 0.6745], ["Se", "4a", 0, 0.4931, 0.9207]], "relaxed_in": "r²SCAN+rVV10", "starting_structure": "a calculated one from the Alexandria database"}, "ground_state": {"method": "r²SCAN+rVV10", "program": "our DFT code", "energy_above_hull_meV_per_atom": 3, "magnetic_order": "none"}, "notes_on_the_results": {"notes": ["Part of Bi 6p lies far down, among the s bands, which pull its lower mark down to −10.5 eV, and can pull its centre too, which comes out at −3.80 eV, so neither is given as a value.", "Part of Al 3p lies far down, among the s bands, which pull its lower mark down to −12.6 eV, and can pull its centre too, which comes out at −5.92 eV, so neither is given as a value."]}, "run_times": {"this_property": ["Our DFT code, r²SCAN+rVV10 single point with density of states, 2 runs (18 atoms, 108 k-points, 980-point k-mesh for the density of states): 3.0 to 3.2 min each on 16 vCPUs (AMD EPYC).", "Of these, the runs added for the analysis of the shells (methods run: r²SCAN+rVV10) used 49 vCPU-minutes.", "Of these, the runs added for the analysis of the band edges (methods run: r²SCAN+rVV10) used 51 vCPU-minutes.", "A calculation may also rest on runs that weren't added for it."]}}